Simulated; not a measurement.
{"formula": "Ca3Al2Si3O12", "space_group": "Ia-3d", "property": "sound speeds, the Debye temperature, and rough estimates of the thermal conductivity", "method": {"name": "Christoffel's equation for sound, starting from the crystal as relaxed in RPBE", "program": "dft", "run_in": "RPBE", "by_quantity": ["Debye temperature, longitudinal speed of sound, transverse speed of sound: RPBE, from the elastic constants"], "in_general": "The elastic constants, from strained cells in the ground state's own method, give the speeds and the Debye temperature. Cahill's model gives the conductivity of a glass, and Slack's formula a rough one for the crystal, with no scattering calculated and the anharmonicity guessed from Poisson's ratio. In our test on 51 measured crystals, with r²SCAN's elastic constants, Slack's was typically off by a factor of 2.6, either way. The ground state's own program gives the stresses. Our own scripts fit the elastic constants to them, and apply the published formulas."}, "values": {"longitudinal_sound_speed_of_a_polycrystal_in_km/s": 8.79, "shear_sound_speed_of_a_polycrystal_in_km/s": 5.18, "Debye_mean_of_the_sound_speeds_in_km/s": 5.74, "highest_sound_speed_in_any_direction_in_km/s": 8.84, "lowest_sound_speed_in_any_direction_in_km/s": 5.13, "acoustic_impedance_of_a_polycrystal_in_MRayl": 29.8, "Debye_temperature_from_the_elastic_constants_in_K": 768, "least_lattice_thermal_conductivity_at_300_K_by_Cahill's_model_in_W/(m_K)": 1.52, "lattice_thermal_conductivity_at_300_K_by_Slack's_formula_in_W/(m_K)": 6.5}, "structure": {"cell": {"a": 12.077}, "sites": [["Ca", "24c", 0.125, 0, 0.25], ["Al", "16a", 0, 0, 0], ["Si", "24d", 0.375, 0, 0.25], ["O", "96h", 0.038, 0.044, 0.6516]], "relaxed_in": "RPBE", "starting_structure": "a measured one from the Crystallography Open Database"}, "notes_on_the_results": {"notes": ["Sound, from the elastic constants by the DFT code's RPBE: in a polycrystal 8.79 km/s lengthwise and 5.18 in shear, from a bulk modulus of 141 GPa, a shear modulus of 91.0 GPa and a density of 3.40 g/cm³. Its acoustic impedance is 29.8 MRayl.", "The three waves' speeds in km/s are 8.84, 5.13 and 5.13 along a. Over all directions they range from 5.13 to 8.84.", "Debye temperature: 768 K, from a mean speed of 5.74 km/s, which is over the single crystal's directions and weights the slowest waves most.", "Cahill's model gives 1.52 W/(m K) at 300 K for the conductivity that its lattice would have as a glass, which is roughly the least that it could have.", "Slack's formula gives 6.5 W/(m K) at 300 K, for 80 atoms in the primitive cell and a Grüneisen parameter of 1.43, which is only guessed from Poisson's ratio, 0.23. No scattering of phonons was calculated."]}, "run_times": {"this_calculation": ["RPBE relaxation in a fixed cell for the elastic constants, 3 runs (80 atoms, 3×3×3 k-mesh): from 18 s (3 steps) to 47 s (5 steps) on 16 vCPUs, summing to 1.8 min."]}}